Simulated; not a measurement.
{"formula": "ErAgTe2", "space_group": "P-42_1m", "property": "lattice thermal conductivity", "of": {"temperature_K": 600}, "method": {"name": "the phonons' Boltzmann equation with three-phonon, four-phonon and isotope scattering, and wave-like tunnelling between branches, on forces from r²SCAN+rVV10", "program": "Our DFT code, phono3py 4.13 and FourPhonon 1.3, with our own scripts for the force constants", "known_error": "In our tests near 300 K, some in PBEsol, crystals that were too anharmonic for this method or had imaginary modes came out at 0.3 to 4 times the measured value."}, "notes": ["The crystal is taken as perfectly ordered, and any mixing of its elements on one kind of site, as in a solid solution, would usually lower the conductivity, and greatly if their masses differ widely.", "Wavevectors q are in the reciprocal axes of the conventional cell.", "Our tests of these vibrations against measurement had no crystal with a partly filled 4f shell in the core.", "The values leave out spin–orbit coupling.", "The remaining notes are on the crystal's structure and ground state.", "Only estimates put some other structures of this formula higher, so one may still be lower. They rest partly on a stored DFT result in VASP's r²SCAN+rVV10, shifted by a fit to the scale of our DFT code's r²SCAN+rVV10, and partly on a structure that a learned potential relaxed, and DFT didn't.", "Er is calculated as trivalent, with its 4f electrons held in the core, so their moment and levels are left out. Its PAW file is pslibrary's, regenerated with an added f projector that was set by agreement with VASP.", "r²SCAN+rVV10 puts Cu's and Ag's filled d levels too high, so such a compound's gap is typically 0.6 to 1.1 eV too narrow, and can close.", "The ground state's values with spin–orbit coupling are our DFT code's without it, plus the changes that VASP finds in r²SCAN, since our DFT code can't add it with our PAW files that hold 4f electrons in the core."], "caution": "Some of these results are doubtful; see the notes after them.", "structure": {"cell": {"a": 7.056, "c": 4.588}, "sites": [["Ag", "2a", 0, 0, 0], ["Er", "2c", 0, 0.5, 0.1968], ["Te", "4e", 0.2026, 0.7026, 0.7096]], "relaxed_in": "r²SCAN+rVV10", "starting_structure": "a calculated one from the Materials Project"}, "values": {"conductivity_W_per_m_K": null}, "ground_state": {"method": "r²SCAN+rVV10", "program": "our DFT code", "energy_above_hull_meV_per_atom": 0, "magnetic_order_without_4f_moments": "none"}, "notes_on_the_results": {"notes": ["The conductivity isn't settled, since in displacements as large as thermal motion's at 600 K the cubic forces are 31.9% of the harmonic ones, and we trust force constants of the lattice at rest only up to 30%. The fitted force constants give no imaginary phonon.", "Its phonons' widths are on average 11.1% of their frequencies, where we trust this perturbation theory only up to 8%. The solution itself came to 0.67 W/(m K), as a mean over directions. That and the figures below may be far off, and count as no values. In our tests, crystals that were too anharmonic mostly came out at 0.4 to 0.9 times their measured conductivities, but CuI at 4 times. The force constants were fitted to the forces in 140 randomly displaced supercells, with Born charges found by perturbation theory in our DFT code with r²SCAN.", "By direction, the solution came to 0.70 W/(m K) in the plane of a and b, and 0.62 along c.", "The heat capacity is 1.44 MJ/(m³ K). In displacements as large as classical thermal motion's, the cubic forces are 32% of the harmonic ones. The strongest bonds set that figure, which says little of a loosely held atom. Over all the modes, most of which carry little heat, the phonons' widths are on average 11.1% of their frequencies. Four-phonon collisions make 21% of the scattering of those that carry the heat.", "Half of the heat is carried by phonons below 23 cm⁻¹, and nine tenths below 72, in a spectrum that reaches 168. Half is carried by free paths of over 15 nm, in modes that hold 0.55% of the heat capacity. Half is carried by phonons that are faster than 1.6 km/s, and half by those that live longer than 8.9 ps. These medians follow whichever modes still carry the heat, so more scattering can raise them.", "By frequency, in steps of 10 cm⁻¹ from zero, the shares of the heat are 9, 33, 22, 9, 6, 5, 5, 1, 2 and 2%, with 5% above 100. By branch, counted from the lowest at each wavevector, the first 6 carry 30, 20, 22, 2, 4 and 4%, and the other 18 together 17%.", "These are the 8 modes with the largest shares of the heat on this mesh of 1,215 wavevectors, each with its number of equivalent wavevectors, its frequency, speed and lifetime, and their joint share: branch 3 at q = (0, 0, 1/15), ×2, 14 cm⁻¹, 2.9 km/s, 64 ps, 5.8%; branch 3 at q = (1/9, 0, 0), ×4, 16 cm⁻¹, 2.9 km/s, 28 ps, 5.4%; branch 3 at q = (1/9, 0, 1/15), ×8, 23 cm⁻¹, 3.0 km/s, 14 ps, 4.9%; branch 1 at q = (1/9, 0, 0), ×4, 10 cm⁻¹, 1.8 km/s, 48 ps, 3.9%; branch 1 at q = (1/9, 0, 1/15), ×8, 10 cm⁻¹, 1.4 km/s, 51 ps, 3.6%; branch 1 at q = (0, 0, 1/15), ×2, 9 cm⁻¹, 1.9 km/s, 65 ps, 2.4%; branch 2 at q = (0, 0, 1/15), ×2, 9 cm⁻¹, 1.9 km/s, 65 ps, 2.4%; branch 2 at q = (1/9, 0, 1/15), ×8, 15 cm⁻¹, 1.9 km/s, 14 ps, 2.1%. The modes nearest Γ also stand for the longer waves that the mesh misses, so their shares, and those of the lowest frequencies, depend on the mesh. The four-phonon rates are sampled at random, so the lifetime and share of a mode that is scattered mostly that way can be far off.", "It would be 20% higher without four-phonon scattering, the same with one isotope of each element, and the same by relaxation times, which treat every collision as resisting the flow. Tunnelling between modes gives 28% of it, or 0.19 W/(m K), which is left out of the shares of the heat above. Our own correction for the longest sound waves, which phono3py's mesh samples poorly, gives 11% of the conductivity. In grains of 100 nm, whose walls scatter every phonon, it is 0.56 W/(m K), or 84% as much. That includes 0.19 W/(m K) of tunnelling, which was calculated again with the walls' scattering added to the modes' widths. Of the heat in those grains, tunnelling aside, half is carried below 28 cm⁻¹ and nine tenths below 86, and the lowest three branches carry 65%. With tunnelling, the conductivity within such a grain is 0.61 W/(m K) along a, 0.61 along b and 0.46 along c. Tunnelling isn't calculated again for the mean values without four-phonon scattering and with one isotope of each element, but is held at 0.19 W/(m K).", "By the fitted force constants, the lowest optical mode at Γ is 38 cm⁻¹, moving the atoms mostly perpendicular to c, with 42% of its kinetic energy on Ag, 30% on Er and 29% on Te; and the lowest mode of the waves that double the cell, at A, is 30 cm⁻¹, with 46% of its kinetic energy on Te, 33% on Er and 22% on Ag. Under 40 cm⁻¹ the fit can be off by tens of cm⁻¹, and can hide a weak instability. A mode can be low because its atoms are heavy, so these shares needn't show which atom is held most loosely.", "At 600 K its phonons are strongly damped. Heat then also shifts their frequencies, which is left out, and can change the value by a third or more. The 4f levels of Er, which scatter phonons and hold heat in a real crystal, are left out.", "A separate calculation of its harmonic spectrum, by frozen waves, found no imaginary mode at its own wavevectors."]}, "run_times": {"this_property": ["Drawing of randomly displaced supercells: 1 s on 4 vCPUs (AMD EPYC).", "Our DFT code, r²SCAN+rVV10 single point, 70 runs: from 7 s (40 atoms, 4 k-points) to 58 s (40 atoms, 18 k-points) on 16 vCPUs, summing to 20 min.", "Our DFT code, r²SCAN+rVV10 single point, 74 runs: from 12 s (24 atoms, 2×2×2 k-mesh) to 2.4 min (40 atoms, 2×2×2 k-mesh) on 4 vCPUs, summing to 54 min.", "Our DFT code, r²SCAN DFPT permittivity and Born charges with their ground state (8 atoms, 175 k-points, 1,400-point k-mesh for the field's response in a reduced basis): 2.1 min on 16 vCPUs (AMD EPYC).", "phono3py and FourPhonon, phonon Boltzmann transport with three-phonon scattering and randomly sampled four-phonon processes, after a fit of force constants to given forces (8 atoms, 1,215 three-phonon q-points): 2.0 min on 16 vCPUs (Intel Xeon).", "Together these used 10 vCPU-hours."]}}